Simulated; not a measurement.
{"material": "amorphous LaScO₃ on GaN", "family": "amorphous insulators on GaN and silicon carbide", "design": {"channel": "GaN", "host": "La", "guest": "Sc", "share": 0.5, "nitrogen": 0}, "what": "one cell of amorphous LaScO₃", "formula": "La20Sc20O60", "method": "Quenched from the melt with the learned potential PET-MAD, which also gave the vibrations, and relaxed with its cell in r²SCAN (our DFT code). The gap with vibrations is from one snapshot, so its difference from the gap at rest is noisy. A gap is at Γ. It passes over one filled level for every 20 anions, and up to as many empty ones that are spread over fewer than ten atoms. The optical permittivity is from r²SCAN in VASP.", "check_against_measurements": {"summary": "Barriers for holes were compared with 18 photoemission values from three groups, mostly of simple oxides on GaN. A change of insulator within one group's values was 0.63 eV off, against 1.03 eV for predicting no change, but among the metal oxides alone it was hardly better than predicting no change. Barriers for electrons failed the same check (1.6 eV off, no better than no change), and oxynitrides, the interface's own dipole and the other properties are unchecked.", "properties": {"barrier for holes": {"bar": "missed, with an error in a change of 0.63 eV, where 0.5 was allowed and predicting no change gives 1.03", "least_change_taken_as_resolved": "0.65 eV"}}, "failed": {"barrier for electrons": "an error in a change of 1.63 eV, against a bar of 0.50 and 1.60 for predicting no change"}}, "known_limit": "Against 12 measured cases on GaN and SiC, ten of this method's conduction edges were within about 0.8 eV, as often high as low. MgO's was about 3 eV too low, and that of an oxide of Al and Ti 1.5 eV too high. So a change in the barrier for electrons between insulators was no better than predicting none.", "caveats": ["By our own rule, a cell is partly crystallised if its cations' strongest Bragg peak is over half a perfect crystal's. Glassy ones have 0.15 to 0.4 of it, and some lie between.", "The hybrid's gaps of these glasses can miss those of real films by about 2 eV either way. Silica's is 9.9 eV against a measured 8.9 (Afanas'ev and Stesmans, 2000), and MgO's barriers on GaN are 2.3 eV for holes and 0.1 for electrons, against a measured 1.2 and 2.8 (Supardan and colleagues, 2019)."], "quench_ps": 14.1, "partly_crystallised": false, "density_g_cm3": 5.107, "optical_permittivity_zz": 4.269, "gap_ev": {"r2scan": 3.909, "hse06": 4.941, "dielectric_dependent_pbe0": 5.546, "dielectric_dependent_pbe0_with_vibrations": 5.34}, "cations": {"La": {"anions_around": 6.6, "median_bond_angstrom": 2.464}, "Sc": {"anions_around": 5.5, "median_bond_angstrom": 2.097}}, "largest_force_left_ev_angstrom": 0.024, "structure_from_learned_potential": {"lattice_angstrom": [[11.454, 0.0, 0.0], [0.0, 11.454, 0.0], [0.0, 0.0, 11.454]], "sites_fractional": [["O", 0.6187, 0.8623, 0.3635], ["La", 0.2669, 0.1098, 0.5185], ["La", 0.1715, 0.6149, 0.2178], ["O", 0.9759, 0.3735, 0.8279], ["La", 0.8377, 0.9246, 0.1165], ["O", 0.0472, 0.2544, 0.0569], ["Sc", 0.1877, 0.057, 0.82], ["La", 0.4276, 0.2457, 0.8141], ["O", 0.814, 0.8363, 0.7545], ["Sc", 0.6036, 0.7422, 0.1075], ["Sc", 0.6385, 0.9701, 0.4963], ["O", 0.6953, 0.1318, 0.5084], ["O", 0.4413, 0.842, 0.8595], ["O", 0.8734, 0.4707, 0.2466], ["O", 0.6487, 0.3222, 0.7596], ["La", 0.9333, 0.5092, 0.4392], ["O", 0.4929, 0.3262, 0.9873], ["O", 0.9311, 0.7575, 0.0486], ["La", 0.6603, 0.4437, 0.9299], ["O", 0.3115, 0.5487, 0.3514], ["O", 0.255, 0.1756, 0.9388], ["La", 0.5713, 0.4905, 0.6357], ["O", 0.7495, 0.7246, 0.2203], ["O", 0.0498, 0.1453, 0.7551], ["O", 0.7789, 0.6545, 0.4799], ["O", 0.306, 0.8086, 0.458], ["O", 0.6349, 0.4983, 0.2966], ["O", 0.0939, 0.4435, 0.3403], ["O", 0.1747, 0.8197, 0.1684], ["Sc", 0.0078, 0.2034, 0.4251], ["Sc", 0.2364, 0.4089, 0.4497], ["Sc", 0.0135, 0.3467, 0.2062], ["O", 0.9786, 0.6714, 0.3051], ["O", 0.4744, 0.0495, 0.4675], ["O", 0.5533, 0.5963, 0.0241], ["O", 0.0595, 0.0486, 0.4907], ["Sc", 0.0657, 0.312, 0.6826], ["O", 0.5105, 0.0833, 0.9046], ["La", 0.3893, 0.6463, 0.9084], ["Sc", 0.3126, 0.2019, 0.2618], ["O", 0.1185, 0.893, 0.7536], ["O", 0.6957, 0.6249, 0.7558], ["O", 0.237, 0.9498, 0.9602], ["Sc", 0.7532, 0.2444, 0.6273], ["La", 0.0966, 0.8085, 0.9607], ["O", 0.0067, 0.7887, 0.5146], ["Sc", 0.7177, 0.7534, 0.6267], ["Sc", 0.9966, 0.5216, 0.9127], ["La", 0.1171, 0.8841, 0.3603], ["O", 0.7951, 0.8897, 0.5273], ["Sc", 0.5514, 0.2201, 0.4385], ["Sc", 0.2745, 0.4913, 0.7088], ["O", 0.5093, 0.8876, 0.102], ["La", 0.4563, 0.4855, 0.195], ["O", 0.8888, 0.26, 0.3063], ["O", 0.9763, 0.6713, 0.8245], ["Sc", 0.8616, 0.795, 0.393], ["Sc", 0.6302, 0.6665, 0.3596], ["O", 0.8009, 0.1066, 0.7433], ["O", 0.3858, 0.0858, 0.1424], ["O", 0.3691, 0.473, 0.5603], ["O", 0.1471, 0.2704, 0.5238], ["Sc", 0.8086, 0.7074, 0.8793], ["La", 0.9058, 0.188, 0.9164], ["O", 0.3074, 0.5675, 0.0722], ["O", 0.8305, 0.5561, 0.981], ["La", 0.9428, 0.9766, 0.6483], ["O", 0.7508, 0.0738, 0.002], ["La", 0.3948, 0.8705, 0.6671], ["La", 0.152, 0.0791, 0.1065], ["Sc", 0.3682, 0.6448, 0.4893], ["La", 0.0992, 0.7011, 0.6659], ["La", 0.4283, 0.9027, 0.2942], ["La", 0.2182, 0.3742, 0.9878], ["O", 0.3016, 0.3434, 0.168], ["O", 0.4941, 0.6925, 0.249], ["O", 0.5934, 0.8853, 0.6484], ["O", 0.2605, 0.0307, 0.329], ["La", 0.669, 0.9676, 0.8375], ["O", 0.5879, 0.2467, 0.2751], ["O", 0.5389, 0.6641, 0.5189], ["Sc", 0.4066, 0.9694, 0.9878], ["O", 0.3658, 0.2687, 0.4159], ["O", 0.1832, 0.5599, 0.8557], ["O", 0.6408, 0.348, 0.5205], ["O", 0.4351, 0.4792, 0.7987], ["La", 0.5832, 0.1718, 0.0846], ["O", 0.0535, 0.5023, 0.0837], ["O", 0.7287, 0.324, 0.0829], ["O", 0.9164, 0.2977, 0.5679], ["O", 0.3241, 0.0637, 0.712], ["Sc", 0.8807, 0.6194, 0.1542], ["O", 0.928, 0.9248, 0.2938], ["O", 0.9999, 0.0015, 0.998], ["Sc", 0.7375, 0.3556, 0.2549], ["O", 0.2354, 0.3294, 0.7551], ["O", 0.7092, 0.8158, 0.9787], ["O", 0.1229, 0.4996, 0.5901], ["O", 0.1237, 0.2113, 0.2817], ["O", 0.3121, 0.6792, 0.6717]]}, "structure_after_r2scan": {"lattice_angstrom": [[11.451, -0.023, 0.08], [-0.023, 11.561, -0.077], [0.08, -0.077, 11.389]], "sites_fractional": [["O", 0.6214, 0.8655, 0.3563], ["La", 0.2643, 0.1131, 0.5194], ["La", 0.1734, 0.6145, 0.2181], ["O", 0.975, 0.3739, 0.832], ["La", 0.8367, 0.9202, 0.117], ["O", 0.0445, 0.2559, 0.0582], ["Sc", 0.1871, 0.0577, 0.8202], ["La", 0.428, 0.2477, 0.8166], ["O", 0.8126, 0.8347, 0.7534], ["Sc", 0.603, 0.7394, 0.1089], ["Sc", 0.6393, 0.9689, 0.4945], ["O", 0.6954, 0.1296, 0.5075], ["O", 0.4381, 0.8438, 0.8572], ["O", 0.8737, 0.4723, 0.2477], ["O", 0.6442, 0.3224, 0.759], ["La", 0.9354, 0.5101, 0.4421], ["O", 0.4944, 0.3301, 0.9913], ["O", 0.9336, 0.7559, 0.0469], ["La", 0.6632, 0.4439, 0.9289], ["O", 0.312, 0.5471, 0.3504], ["O", 0.2546, 0.1782, 0.939], ["La", 0.571, 0.4901, 0.6321], ["O", 0.7512, 0.72, 0.2193], ["O", 0.0492, 0.145, 0.7575], ["O", 0.7797, 0.6535, 0.4792], ["O", 0.3042, 0.8058, 0.4564], ["O", 0.6339, 0.4968, 0.2966], ["O", 0.0953, 0.4447, 0.3403], ["O", 0.1782, 0.8146, 0.1669], ["Sc", 0.0068, 0.2051, 0.4289], ["Sc", 0.2368, 0.4112, 0.4494], ["Sc", 0.0135, 0.3483, 0.2095], ["O", 0.981, 0.6716, 0.3048], ["O", 0.474, 0.0462, 0.4682], ["O", 0.5546, 0.5951, 0.0238], ["O", 0.0573, 0.0509, 0.4915], ["Sc", 0.0632, 0.3074, 0.6885], ["O", 0.5098, 0.0842, 0.9049], ["La", 0.3931, 0.6474, 0.9069], ["Sc", 0.3131, 0.2006, 0.2619], ["O", 0.1223, 0.8958, 0.7515], ["O", 0.6956, 0.6239, 0.754], ["O", 0.2355, 0.9546, 0.9614], ["Sc", 0.7509, 0.242, 0.6288], ["La", 0.1005, 0.809, 0.962], ["O", 0.007, 0.7923, 0.5139], ["Sc", 0.7143, 0.7532, 0.625], ["Sc", 0.9982, 0.5246, 0.9103], ["La", 0.1177, 0.885, 0.3581], ["O", 0.7937, 0.8874, 0.5265], ["Sc", 0.552, 0.2164, 0.4388], ["Sc", 0.2733, 0.4933, 0.7079], ["O", 0.5004, 0.8771, 0.0992], ["La", 0.4558, 0.4829, 0.1917], ["O", 0.8888, 0.2693, 0.3145], ["O", 0.9761, 0.6705, 0.8189], ["Sc", 0.8642, 0.7925, 0.3925], ["Sc", 0.6326, 0.6629, 0.3576], ["O", 0.7976, 0.1058, 0.746], ["O", 0.3904, 0.0855, 0.1428], ["O", 0.3713, 0.4751, 0.558], ["O", 0.1451, 0.2738, 0.5245], ["Sc", 0.8086, 0.7058, 0.8755], ["La", 0.9004, 0.1872, 0.9226], ["O", 0.3092, 0.5638, 0.0701], ["O", 0.8315, 0.5576, 0.9792], ["La", 0.9409, 0.9754, 0.6485], ["O", 0.7483, 0.0691, 0.0064], ["La", 0.3927, 0.873, 0.6648], ["La", 0.1487, 0.0861, 0.1052], ["Sc", 0.3711, 0.645, 0.4874], ["La", 0.1022, 0.7049, 0.6632], ["La", 0.4285, 0.9024, 0.2947], ["La", 0.2156, 0.3772, 0.9873], ["O", 0.2976, 0.34, 0.1688], ["O", 0.4949, 0.6891, 0.2533], ["O", 0.5923, 0.8853, 0.6477], ["O", 0.26, 0.032, 0.3293], ["La", 0.6661, 0.9633, 0.84], ["O", 0.5925, 0.2458, 0.2757], ["O", 0.5416, 0.6666, 0.5206], ["Sc", 0.4054, 0.9695, 0.9891], ["O", 0.3672, 0.2668, 0.4156], ["O", 0.1834, 0.5653, 0.8559], ["O", 0.6403, 0.3434, 0.5202], ["O", 0.4343, 0.4798, 0.7964], ["La", 0.5834, 0.1741, 0.084], ["O", 0.0522, 0.505, 0.0833], ["O", 0.7354, 0.3221, 0.0797], ["O", 0.9154, 0.2962, 0.5741], ["O", 0.3244, 0.0667, 0.7113], ["Sc", 0.8841, 0.6174, 0.1529], ["O", 0.9281, 0.9226, 0.2934], ["O", 0.9979, 0.0027, 0.0007], ["Sc", 0.7387, 0.3563, 0.2553], ["O", 0.2335, 0.3331, 0.7566], ["O", 0.7083, 0.8121, 0.9792], ["O", 0.1283, 0.5053, 0.5856], ["O", 0.1211, 0.2119, 0.2835], ["O", 0.3141, 0.6799, 0.6708]]}, "run_times": ["r²SCAN and HSE06 on the channel's crystal in our DFT code (4 atoms): 11 s on 16 vCPUs (Intel Xeon).", "melt, quench and vibrations of the glass with PET-MAD, 6 runs (100 atoms): 2,043 to 2,118 s each on 4 vCPUs (AMD EPYC).", "r²SCAN relaxation of the glass in our DFT code, 6 runs (100 atoms): 109 to 695 s each on 16 vCPUs (AMD EPYC, Intel Xeon).", "levels of the glass in our DFT code, once with HSE06 and twice with dielectric-dependent PBE0, 6 runs (100 atoms): 292 to 590 s each on 16 vCPUs (AMD EPYC, Intel Xeon).", "melt and quench of the insulator on the channel with PET-MAD, 10 runs (282 atoms): 1,268 to 2,805 s each on 16 vCPUs (AMD EPYC).", "r²SCAN relaxation of the stack in our DFT code, 10 runs (372 atoms): 498 to 1,665 s each on 16 vCPUs (Intel Xeon)."]}